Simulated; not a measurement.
{"material": "amorphous Hf₈₀Zr₁₁Al₉ oxide", "family": "amorphous high-κ oxides", "design": {"base": "Hf", "second": "Al", "second_percent": 9, "third": "Zr", "third_percent": 11, "fourth": null, "fourth_percent": 0, "nitrogen": 0}, "nominal_atomic_percent": {"Al": 3.05, "Hf": 27.07, "O": 66.16, "Zr": 3.72}, "method": "One cell of this glass, which learned potentials quenched from the melt and DFT then relaxed. One cell's values scatter about the glass's. Springs kept the hot anions from pairing. So fast a quench leaves more disorder than a real glass has, and the composition may really crystallise or unmix. VASP then calculated the cells in r²SCAN+rVV10 at one k-point, without spin. A cell counts as relaxed if no force is over 0.15 eV/Å. A learned potential proposes how the ions follow a strain or a field, and directions in which it slides are pinned. That can leave one cell's modulus a fifth too high. The moduli are Voigt's averages, an upper bound. Neighbours are counted within 1.32 times the cation's usual distance to its three nearest anions, and their means are over the cations. The mean bond length averages each kind of bond's median. The formation energy is from the elements' crystals and molecules, whose runs had their own cutoff and k-meshes, with no correction. The electrons' responses are plain r²SCAN's. The spectrum is of independent electrons on a finer mesh, with the empty bands raised by HSE06's shift. Tauc's line is fitted where α is 30,000 to 200,000 per cm, and no gap is given where it ends well below the cells' lowest transitions. The index is at 633 nm, from ε∞ in a finite field, with that spectrum's dispersion.", "check_against_measurements": {"summary": "Against measurements on dense films and bulk glasses of oxides and oxynitrides, this method's mean error, and its root-mean-square error in a change, were: density 1% low and 5% (45 cases); Young's modulus 18% low and 21% (29 cases); index 1% high and 3% (34 cases); dielectric constant κ 3% low and 37% (76 cases); Tauc gap 13% low and 23% (31 cases, and 1 with no value). Over amorphous materials of all sorts, they were 1% high and 2% for 50 bond lengths, and 1% high and 13% for 53 coordination numbers. No formation energy or thermal conductivity was compared.", "properties": {"density": {"bar": "met", "least_change_taken_as_resolved": "12%"}, "Young's modulus": {"bar": "missed, with an error in a change of 21% (23% among films), against a bar of 11% and 64% for predicting no change", "least_change_taken_as_resolved": "26%"}, "refractive index": {"bar": "missed, with an error in a change of 4.1% among films, against a bar of 3.5% and 19% for predicting no change", "least_change_taken_as_resolved": "7%"}, "dielectric constant κ": {"bar": "missed, with an error in a change of 37% (45% among films), against a bar of 15% and 90% for predicting no change", "least_change_taken_as_resolved": "57%"}, "Tauc gap": {"bar": "missed, with an error in a change of 23%, against a bar of 9% and 39% for predicting no change", "least_change_taken_as_resolved": "26%"}, "mean bond length": {"bar": "missed, with an error in a change of 2.7% among films, against a bar of 2% and 22% for predicting no change", "least_change_taken_as_resolved": "4%"}, "mean coordination number": {"bar": "missed, with an error in a change of 13% (15% among films), against a bar of 10% and 69% for predicting no change", "least_change_taken_as_resolved": "17%"}}}, "atoms_in_the_cell": {"Al": 4, "Hf": 27, "O": 68, "Zr": 4}, "density_g_per_cm3": 8.309, "youngs_modulus_gpa": 154.672, "mean_coordination": 6.171, "mean_bond_length_angstrom": 2.075, "formation_energy_ev_per_atom": -3.671, "static_dielectric_constant": 17.29, "refractive_index": 2.053, "tauc_gap_ev": 5.503, "bulk_modulus_gpa": 125.562, "shear_modulus_gpa": 59.733, "electronic_dielectric_constant": 4.093, "hse06_gap_between_levels_at_gamma_ev": 5.304, "failures": [], "structure_from_the_learned_potential": {"cubic_cell_side_angstrom": 10.864, "positions_angstrom": {"Al": [[8.064, 4.215, 1.27], [1.51, 1.88, 0.022], [3.622, 3.273, 9.842], [3.363, 4.147, 6.7]], "Hf": [[7.006, 7.588, 2.496], [7.249, 3.108, 3.929], [4.627, 6.271, 4.452], [5.616, 8.332, 9.971], [9.99, 1.911, 2.558], [5.121, 4.59, 1.709], [9.985, 3.383, 9.894], [8.42, 3.864, 6.97], [8.277, 10.7, 5.03], [6.031, 1.602, 6.981], [3.185, 0.052, 8.256], [0.008, 8.742, 5.553], [5.781, 5.401, 8.111], [0.466, 8.714, 9.383], [3.436, 10.285, 0.422], [3.632, 9.941, 5.164], [4.017, 2.586, 4.211], [1.824, 4.523, 1.69], [0.761, 4.693, 4.953], [8.414, 6.549, 10.016], [6.379, 1.885, 10.793], [3.165, 7.248, 7.224], [6.2, 10.841, 2.562], [8.258, 6.725, 5.352], [0.639, 9.992, 2.102], [10.448, 0.615, 8.053], [0.201, 5.745, 7.944]], "O": [[6.936, 5.569, 1.573], [1.622, 7.208, 8.541], [0.281, 1.687, 9.666], [0.677, 4.458, 9.249], [1.859, 0.582, 1.136], [7.617, 8.532, 9.671], [1.98, 5.486, 6.638], [3.838, 4.236, 8.412], [10.604, 6.756, 5.808], [4.5, 5.6, 6.392], [2.317, 3.353, 5.39], [2.82, 5.85, 3.503], [4.892, 0.671, 1.074], [9.049, 4.887, 8.733], [6.074, 1.349, 8.935], [0.195, 2.929, 1.099], [3.359, 3.409, 2.509], [8.733, 6.748, 3.376], [9.75, 10.195, 9.481], [10.789, 8.717, 0.592], [6.441, 6.166, 9.849], [4.635, 2.939, 6.144], [1.599, 9.888, 5.063], [8.088, 4.671, 5.078], [8.136, 3.016, 10.773], [5.101, 3.512, 10.742], [4.339, 0.403, 6.62], [10.434, 4.301, 6.505], [0.064, 0.385, 3.576], [4.865, 9.807, 3.611], [1.288, 6.477, 1.165], [2.547, 9.235, 2.033], [8.591, 7.682, 1.008], [4.643, 10.025, 9.491], [6.891, 10.736, 6.317], [3.9, 8.2, 0.212], [4.751, 7.282, 8.381], [0.092, 8.376, 3.321], [9.936, 0.229, 1.314], [9.992, 7.207, 8.988], [3.617, 7.833, 5.24], [8.175, 1.215, 3.441], [3.527, 5.47, 0.851], [0.165, 2.79, 4.206], [3.014, 9.214, 7.185], [5.705, 1.551, 3.92], [7.418, 0.369, 0.768], [3.134, 1.531, 9.71], [10.019, 0.424, 5.983], [7.653, 2.277, 5.814], [2.29, 3.454, 0.057], [6.601, 3.614, 7.823], [8.884, 8.773, 5.496], [1.483, 0.985, 7.256], [6.533, 3.037, 1.87], [7.61, 9.529, 3.291], [5.417, 4.35, 3.852], [5.021, 6.818, 2.496], [9.389, 5.253, 0.487], [6.475, 7.181, 4.56], [2.009, 9.975, 9.727], [7.426, 6.092, 7.13], [6.297, 8.92, 1.086], [2.919, 0.928, 4.299], [0.268, 5.204, 3.078], [9.281, 2.304, 8.132], [8.831, 3.591, 2.722], [0.174, 9.378, 7.476]], "Zr": [[10.302, 6.885, 2.044], [3.088, 7.27, 1.801], [8.648, 9.728, 0.278], [1.089, 1.207, 5.188]]}}, "structure_relaxed_by_dft": {"cubic_cell_side_angstrom": 10.844, "positions_angstrom": {"Al": [[8.048, 4.207, 1.265], [1.501, 1.872, 0.038], [3.606, 3.256, 9.822], [3.348, 4.139, 6.683]], "Hf": [[6.989, 7.587, 2.487], [7.232, 3.122, 3.927], [4.625, 6.262, 4.435], [5.608, 8.314, 9.93], [9.958, 1.907, 2.554], [5.104, 4.584, 1.685], [9.966, 3.372, 9.88], [8.413, 3.851, 6.96], [8.276, 10.697, 5.027], [6.023, 1.601, 6.952], [3.188, 0.046, 8.236], [0.016, 8.716, 5.546], [5.758, 5.379, 8.099], [0.464, 8.693, 9.373], [3.435, 10.275, 0.425], [3.63, 9.918, 5.148], [4.002, 2.591, 4.2], [1.819, 4.517, 1.684], [0.748, 4.684, 4.941], [8.38, 6.528, 9.995], [6.359, 1.882, 10.767], [3.155, 7.232, 7.197], [6.212, 0.017, 2.568], [8.237, 6.73, 5.352], [0.636, 9.968, 2.115], [10.433, 0.614, 8.052], [0.201, 5.731, 7.939]], "O": [[6.929, 5.557, 1.574], [1.618, 7.201, 8.512], [0.283, 1.67, 9.659], [0.683, 4.433, 9.235], [1.85, 0.578, 1.151], [7.614, 8.493, 9.635], [1.969, 5.475, 6.614], [3.816, 4.219, 8.392], [10.562, 6.727, 5.808], [4.485, 5.586, 6.373], [2.317, 3.351, 5.371], [2.812, 5.826, 3.484], [4.897, 0.677, 1.078], [9.033, 4.879, 8.713], [6.04, 1.346, 8.906], [0.188, 2.918, 1.093], [3.362, 3.408, 2.488], [8.713, 6.746, 3.379], [9.729, 10.17, 9.469], [10.766, 8.707, 0.605], [6.401, 6.144, 9.844], [4.629, 2.941, 6.131], [1.594, 9.876, 5.048], [8.07, 4.673, 5.074], [8.108, 3.018, 10.745], [5.09, 3.512, 10.707], [4.339, 0.402, 6.601], [10.418, 4.274, 6.503], [0.037, 0.381, 3.581], [4.877, 9.798, 3.598], [1.282, 6.466, 1.154], [2.539, 9.22, 2.038], [8.571, 7.645, 0.998], [4.64, 10.01, 9.471], [6.888, 10.704, 6.314], [3.923, 8.2, 0.229], [4.749, 7.275, 8.342], [0.092, 8.353, 3.331], [9.914, 0.228, 1.316], [9.989, 7.18, 9.013], [3.593, 7.813, 5.214], [8.142, 1.215, 3.424], [3.517, 5.467, 0.83], [0.172, 2.786, 4.184], [3.005, 9.199, 7.159], [5.696, 1.56, 3.937], [7.413, 0.384, 0.761], [3.125, 1.506, 9.72], [10.005, 0.435, 5.986], [7.659, 2.264, 5.791], [2.288, 3.441, 0.065], [6.591, 3.598, 7.802], [8.874, 8.767, 5.482], [1.488, 0.988, 7.246], [6.512, 3.026, 1.868], [7.612, 9.521, 3.264], [5.402, 4.346, 3.849], [5.008, 6.814, 2.483], [9.378, 5.227, 0.485], [6.457, 7.18, 4.549], [2.011, 9.948, 9.713], [7.403, 6.085, 7.128], [6.321, 8.905, 1.057], [2.926, 0.922, 4.297], [0.263, 5.198, 3.067], [9.258, 2.296, 8.128], [8.81, 3.59, 2.718], [0.175, 9.363, 7.468]], "Zr": [[10.275, 6.864, 2.04], [3.073, 7.262, 1.791], [8.626, 9.701, 0.287], [1.09, 1.195, 5.184]]}}, "run_times": ["melt and quench on the learned potential PET-MAD-S 1.6 (with VASP's single points, to correct its pressure), 6 runs (98 to 103 atoms): 5,572 to 10,737 s each on 4 vCPUs (AMD EPYC, Intel Xeon).", "r²SCAN+rVV10 relaxation in VASP, 6 runs (98 to 103 atoms): 286 to 463 s each on 16 vCPUs (AMD EPYC, Intel Xeon).", "r²SCAN response to a field in VASP, 4 runs (98 to 103 atoms): 1,055 to 2,575 s each on 16 vCPUs (AMD EPYC, Intel Xeon).", "r²SCAN+rVV10 force constants in VASP, 4 runs (98 to 103 atoms): 808 to 1,071 s each on 16 vCPUs (AMD EPYC).", "r²SCAN+rVV10 elastic constants in VASP, 5 runs (98 to 103 atoms): 805 to 1,424 s each on 16 vCPUs (AMD EPYC).", "HSE06 levels in VASP, 4 runs (98 to 103 atoms): 205 to 630 s each on 16 vCPUs (AMD EPYC).", "r²SCAN optical spectrum in VASP, 4 runs (98 to 103 atoms): 458 to 2,298 s each on 16 vCPUs (AMD EPYC, Intel Xeon).", "r²SCAN+rVV10 elastic constants in VASP, with no result: 928 s on 16 vCPUs (AMD EPYC)."]}